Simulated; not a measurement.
{"series": "Rh(C2H4)2(Cp)* + H* → Rh(C2H4)2* + CpH* (CpH is cyclopentadiene, C5H6) (Cp is cyclopentadienyl, C5H5) on Rh(211)", "what_changes": "the layer that covers the face", "about": "These values are gathered from the members' own records, and the series may have further members that aren't given here. A pair of members is compared in the methods that have both. The methods disagree on it if two put it in opposite orders, each by more than any stated margin, and it's otherwise too close to tell if one is within that margin. Signs are counted likewise. A percentage is null where the mean size is within the margin. Agreement between methods doesn't show that they're right.", "quantities": [{"quantity": "the top above the reactants, in eV", "methods_and_checks": ["Plane-wave PAW DFT. rev-vdW-DF2 made the structures and vibrations, from starts that learned potentials proposed, and r²SCAN+rVV10, optB88-vdW and RPBE are single points on those structures. optB88-vdW is close kin to rev-vdW-DF2, so their agreement shows little. RPBE has no dispersion, so it binds large fragments too weakly, to the slab and to each other. A star marks what is adsorbed. Energies are electronic, with no zero-point energy unless they say so. PET-MAD ran with D3 dispersion. A covered cell keeps its whole layer, and no barrier to getting through that is counted. Against 15 barriers of small molecules on Ru, Rh, Ir and NiAl, derived from measurements (three are those of functionals that match molecular beams, one of them RPBE), the mean absolute error was 0.41 eV (46% of the mean size) in rev-vdW-DF2, 0.50 (55%) in r²SCAN+rVV10, 0.35 (39%) in optB88-vdW and 0.16 (18%) in RPBE. On average rev-vdW-DF2 put the 7 from the gas 0.56 eV (77%) too low, the 5 splittings on the surface 0.29 eV (31%) too low and the 3 recombinations 0.28 eV (22%) too high. In rev-vdW-DF2, 29 differences between them of over 0.2 eV (0.87 on average) were 58% off, and 86% had the right sign. So rev-vdW-DF2 missed our pass mark (0.2 eV and 25%, with differences under 50% off and 85% right in sign). RPBE met it. Trends between faces are barely tested. No measured case had a halogen, a precursor or a large ligand, or was on Mo or a silicide. That check is of clean faces. Among spectators only two values were checked, water's binding among O on Ru and CO's barrier to burning among O on Rh (with 0.44 of a layer, against the measured 0.5), and the mean absolute error was 0.18 eV (20% of the mean size) in rev-vdW-DF2, 0.33 (37%) in r²SCAN+rVV10, 0.18 (21%) in optB88-vdW and 0.27 (30%) in RPBE. These are too few for a pass."], "members": [{"member": "none", "note": "On the lowest proposed path DFT couldn't converge this step's saddle, so the barrier is only an estimate, which may be too high or too low.", "r²SCAN+rVV10": 0.86, "RPBE": 0.8}, {"member": "H*, 20 in the cell, or 11.2 a nm²", "note": "On the lowest proposed path DFT couldn't converge this step's saddle, so the barrier is only an estimate, which may be too high or too low. Its own record lists doubts.", "rev-vdW-DF2": 0.69, "r²SCAN+rVV10": 0.71, "optB88-vdW": 0.64, "RPBE": 0.55}]}]}